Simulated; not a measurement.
{"formula": "NbPtTe5", "space_group": "Cmcm", "property": "relaxed structure and formation energy", "method": {"name": "r²SCAN+rVV10", "program": "our DFT code", "known_error": "On layered crystals in our tests, it missed measured formation enthalpies by 0.08 eV per atom and volumes by 1.9% on average. Its competing phases and elements may have used any of our builds. Put on one zero, their energies agreed within 0.13 meV per atom in nine of ten, but about one magnetic run in fifty ended in another state."}, "notes": ["A learned potential took the relaxation's first steps, and DFT finished it. No distortion of lower symmetry was looked for, except any that an order of spins or orbitals brings, so the crystal may be unstable against one.", "The values with spin–orbit coupling rest on a further run, with no atom moved. All the others leave it out. In our tests on six compounds, our DFT code and VASP differed by 0.01 eV per atom on average in the coupling's effect on the formation energy.", "The hull is built from a list of measured and predicted phases of these elements, in the same method. Most of those were relaxed by a learned potential and then loosely by DFT, which in a few left the potential's cell as it was.", "In our tests the cohesive energies of 22 transition metals missed by 0.4 eV per atom on average, and a compound carries its elements' errors in proportion.", "The states at the Fermi level are averaged over about 0.1 eV.", "A label such as Te1 counts that element's sites, in the structure's order.", "The formation energy is relative to fcc Pt, bcc Nb and trigonal Te."], "structure": {"cell": {"a": 3.748, "b": 13.556, "c": 15.494}, "sites": [["Pt", "4a", 0, 0, 0], ["Nb", "4c", 0, 0.4907, 0.25], ["Te", "4c", 0, 0.8332, 0.25], ["Te", "8f", 0, 0.1015, 0.1478], ["Te", "8f", 0, 0.3915, 0.0807]], "relaxed_in": "r²SCAN+rVV10", "before_relaxation": {"source": "a calculated one, made by putting other elements into a structure from the Materials Project or the Crystallography Open Database and relaxing it with the learned potential PET-OMat", "space_group": "Cmcm", "cell": {"a": 3.765, "b": 13.996, "c": 15.629}, "sites": [["Pt", "4a", 0, 0, 0], ["Nb", "4c", 0, 0.4914, 0.25], ["Te", "4c", 0, 0.8367, 0.25], ["Te", "8f", 0, 0.1, 0.1482], ["Te", "8f", 0, 0.3968, 0.0831]]}}, "values": {"formation_energy_eV_per_atom": -0.44, "energy_above_hull_meV_per_atom": 0, "cohesive_energy_eV_per_atom": 4.07, "band_gap_eV": 0.0, "states_at_fermi_level_per_eV_per_atom": 0.21, "unenhanced_sommerfeld_coefficient_mJ_per_K2_per_mol_of_atoms": 0.5, "density_g_per_cm3": 7.81, "volume_Å3_per_atom": 28.12, "magnetic_order": "none", "formation_energy_with_spin_orbit_eV_per_atom": -0.428, "band_gap_with_spin_orbit_eV": 0.0, "states_at_fermi_level_with_spin_orbit_per_eV_per_atom": 0.22, "dimensions_of_bonding": 2, "is_polar": false, "nearest_neighbours_Å": {"Pt–Te": 2.67, "Nb–Te": 2.84}, "neighbours": {"Pt": "6 Te (2 at 2.67 and 4 at 2.69 Å) [PtTe₆ octahedron, angles 83 to 97°]", "Nb": "8 Te (2 at 2.84, 4 at 2.88 and 2 at 2.95 Å)", "Te1": "2 Nb at 2.84 Å (83° apart) and 4 Te at 3.32 Å", "Te2": "1 Pt at 2.67 Å, 2 Nb at 2.88 Å and 1 Te at 3.17 Å", "Te3": "2 Pt at 2.69 Å, 1 Nb at 2.95 Å and 2 Te at 3.32 Å"}, "shortest_distances_of_other_pairs_Å": {"Pt–Pt": 3.75, "Nb–Nb": 3.75}, "lowest_mixture_of_other_formulas": [{"formula": "PtTe2", "space_group": "P-3m1", "share_of_atoms": 0.429, "formation_energy_eV_per_atom": -0.427, "structure_is_from": "the Materials Project"}, {"formula": "NbTe4", "space_group": "P4/ncc", "share_of_atoms": 0.357, "formation_energy_eV_per_atom": -0.385, "structure_is_from": "the Materials Project"}, {"formula": "NbTe2", "space_group": "C2/m", "share_of_atoms": 0.214, "formation_energy_eV_per_atom": -0.547, "structure_is_from": "the Materials Project"}], "energy_above_that_mixture_meV_per_atom": -2}, "notes_on_the_results": {"notes": ["Through its 6 Te, Pt shares edges with 2 Pt and 4 Nb. Through its 8 Te, Nb shares faces with 2 Nb, and edges with 4 Pt.", "The strongest bonds, judged by their lengths, form layers, and the shortest contact between those is Te–Te at 3.98 Å.", "Another structure of this formula, one built by analogy in space group Pnma, is level with the crystal, and its volume is about 2% smaller.", "No lower state came from starting with parallel or opposed spins.", "Its electrons could fill whole bands, but these overlap the next by at least 1.84 eV."]}, "run_times": {"relaxation_and_ground_state": ["The learned potential PET-MAD, first guess at the structure, which DFT may not use (14 atoms): 18 s on 4 vCPUs (Intel Xeon).", "Our DFT code, r²SCAN+rVV10 single point (14 atoms, 24 k-points, spin-polarised): 3 s on one H100 GPU.", "Our DFT code, r²SCAN+rVV10 single point, 7 runs (light settings): from 12 s (14 atoms, 96 k-points) to 3.3 min (28 atoms, 48 k-points, spin-polarised) on 4 vCPUs, summing to 8.1 min.", "Our DFT code, r²SCAN+rVV10 single point, 2 runs (spin-polarised, light settings): 17 s (14 atoms, 96 k-points) and 33 s (28 atoms, 48 k-points) on 16 vCPUs (AMD EPYC).", "Our DFT code, r²SCAN+rVV10 relaxation, 2 runs (14 atoms): 27 s (96 k-points, 7 steps) and 32 s (324 k-points, 4 steps) on 16 vCPUs (AMD EPYC).", "Our DFT code, r²SCAN+rVV10 single point with band energies (14 atoms, 225 k-points, bands at 130 k-points): 24 s on 16 vCPUs (AMD EPYC).", "Our DFT code, r²SCAN+rVV10 single point with density of states (14 atoms, 54 k-points, 432-point k-mesh for the density of states): 30 s on 4 vCPUs (Intel Xeon 6975P-C).", "Our DFT code, r²SCAN+rVV10+SOC single point with density of states (14 atoms, 54 k-points, 432-point k-mesh for the density of states): 7 s on one H100 GPU.", "Together these used 71 vCPU-minutes and 10 s of an H100."]}}